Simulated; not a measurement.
{"formula": "BiVO4", "space_group": "I4_1/a", "property": "point defect", "of": {"defect": "Pb on Bi's site"}, "method": {"name": "HSE06 supercell at one k-point, with the atoms held where r²SCAN left them after a search in PBEsol, and corrected for its size", "program": "VASP 6.6.1, with our DFT code for the band gap and the permittivities, and pydefect 0.10.1 for the correction", "known_error": "Only two deep acceptors' levels were checked, which were 0.06 and 0.13 eV deeper than measured."}, "notes": ["Charges from +1 to −1 were calculated, in a supercell of 60 atoms whose images lie 10.0 Å apart. There, at one mean-value k-point, away from Γ, VASP relaxed seven defect structures with PBEsol, and then, with r²SCAN, the best at each charge that the defect held. A relaxation stops, often at its first step in the second functional, once it is predicted to gain under 4 meV more in the first or 8 meV in the second, and that gain is counted. One that runs out of steps may have up to 50 meV left. The size correction (after Kumagai and Oba) uses a static permittivity of 67 to 90 by axis.", "Spin–orbit coupling is left out, and could move a level in the 6p shell of Pb by half an eV or more, though hardly one in its 6s shell.", "Only the nearest neighbours are listed, so longer bonds may be left out.", "In such a compound of Bi and V, HSE06's gap may be too wide as well as too narrow, and the levels' depths err with it.", "The remaining notes are on the crystal's structure and ground state.", "With spin–orbit coupling a gap in r²SCAN is usually too narrow, so it needn't be nearer the real one than the gap without."], "values": {"host_band_gap_eV": 3.29, "stable_charges": [1, -1], "transition_levels": [{"charges": "+1/-1", "above_valence_band_eV": 0.82, "below_conduction_band_eV": 2.47}]}, "structure": {"origin_choice": 2, "cell": {"a": 5.121, "c": 11.621}, "sites": [["Bi", "4a", 0, 0.25, 0.125], ["V", "4b", 0, 0.25, 0.625], ["O", "16f", 0.1391, 0.0011, 0.7037]], "relaxed_in": "r²SCAN", "starting_structure": "a measured one from the Crystallography Open Database"}, "ground_state": {"method": "r²SCAN", "program": "our DFT code", "energy_above_hull_meV_per_atom": 0, "magnetic_order": "none"}, "notes_on_the_results": {"notes": ["VASP then ran HSE06 on three of the defect's structures and on the perfect cell, with the atoms held. Those are the states that were stable in r²SCAN or might become so, and the hybrid hasn't tested any other charge. The valence-band top is the perfect cell's highest level, moved by r²SCAN's step from its k-point to the true top, and the gap of 3.3 eV is HSE06's by our DFT code. These values leave out spin–orbit coupling, which narrows the ground state's gap by 0.14 eV.", "As the Fermi level rises through the gap, the defect's charge goes from +1 to −1. (+1/−1) lies 0.82 eV above the valence-band top and 2.47 eV below the conduction-band bottom. It takes more than one electron at once (negative U), and there the charge 0 lies 0.19 eV higher.", "Counting from the valence-band top, the study from r²SCAN's energies, in the same gap, has (+1/−1) at 0.92 eV.", "At a charge of −1, it has 8 O at 2.55 Å, where Bi had 8 O at 2.43 to 2.47 Å. At a charge of +1, it has 8 O at 2.31 to 2.41 Å, where Bi had 8 O at 2.43 to 2.47 Å.", "The remaining notes are on the crystal's structure and ground state.", "The crystal's relaxation began in space group C2/c with 12 atoms in the primitive cell, and ended within 0.03 Å of the higher symmetry of space group I4_1/a.", "Without spin–orbit coupling, a wide gap in r²SCAN of an oxide of Bi is typically within about 10% of the measured edge of absorption."]}, "run_times": {"this_property": ["Our DFT code, r²SCAN single point (12 atoms, 75 k-points): 6 s on 4 vCPUs (AMD EPYC).", "Our DFT code, HSE06 single point with band energies (12 atoms, 75 k-points, bands at 5 k-points): 73 s on 16 vCPUs (AMD EPYC).", "Our DFT code, r²SCAN single point with band energies (12 atoms, 128 k-points, bands at 4 k-points): 7 s on 4 vCPUs (AMD EPYC).", "Our DFT code, r²SCAN DFPT Γ-point phonons, permittivity and Born charges with their ground state (12 atoms, 128 k-points, further k-points of its own for the field's response): 29 s on 16 vCPUs (AMD EPYC).", "Our DFT code, r²SCAN DFPT Γ-point phonons with their ground state (12 atoms, 432 k-points): 52 s on 16 vCPUs (Intel Xeon).", "pydefect, finite-size charge corrections, 8 runs: 2 to 4 s each on 4 vCPUs, summing to 19 s.", "Its runs, timed or not, include those on the perfect crystal, and the semilocal search for the defect's structures."]}}